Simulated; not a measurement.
{"formula": "Bi3CuO6", "space_group": "Cmc2_1", "property": "lattice thermal conductivity", "of": {"temperature_K": 300}, "method": {"name": "harmonic phonons by finite displacements in r²SCAN", "program": "Our DFT code for the forces and phonopy 4.13 for the interpolation, with our own scripts for the force constants and sums", "known_error": "In our tests of r²SCAN, 11 of 136 crystals with a measured structure had an imaginary mode, and in 7 crystals whose lowest mode was at 20i to 73i cm⁻¹, VASP's lay within 9 cm⁻¹ of it."}, "notes": ["The electrons are smeared by 0.15 eV, which weakens any anomaly that comes from the Fermi surface.", "The k-points can move a metal's low modes far: in our tests a denser mesh raised one by half in one metal, and made a large imaginary one real in another.", "The spectrum is that of this magnetic state, and weak moments that the real metal lacks could hide an instability.", "Wavevectors q are in the reciprocal axes of the conventional cell.", "The vibrations are calculated without spin–orbit coupling, which can shift them with such heavy atoms.", "The remaining notes are on the crystal's structure and ground state.", "r²SCAN binds monovalent Cu in oxides too weakly against divalent Cu and the metal, by about 0.1 eV for each Cu atom in our test against measurement. So it makes Cu₂O unstable against CuO and Cu, though the real one is stable.", "Without a U, r²SCAN can turn an insulating oxide or halide with moments into a metal.", "r²SCAN can give a metal moments that are too large, or that the real one lacks, and can choose the wrong order."], "caution": "Some of these results are doubtful; see the notes after them.", "values": {"conductivity_W_per_m_K": null}, "structure": {"cell": {"a": 9.641, "b": 11.203, "c": 5.381}, "sites": [["Bi", "4a", 0, 0.1018, 0], ["Bi", "8b", 0.203, 0.3717, -0.0044], ["Cu", "4a", 0, 0.3766, 0.496], ["O", "4a", 0, 0.2826, 0.21], ["O", "4a", 0, 0.4714, 0.7921], ["O", "8b", 0.1406, 0.0251, 0.2677], ["O", "8b", 0.1639, 0.277, 0.6498]], "relaxed_in": "r²SCAN", "starting_structure": "a calculated one from the Alexandria database"}, "ground_state": {"method": "r²SCAN", "program": "our DFT code", "energy_above_hull_meV_per_atom": 123, "magnetic_order": "ferromagnetic", "kind_of_order_is_decided_in_this_method": false}, "notes_on_the_results": {"notes": ["No conductivity was calculated, since the Boltzmann equation needs every phonon to be real.", "The imaginary modes weren't calculated again with more k-points, although too few can make one where the bands are steep.", "There are imaginary modes at 6 of the 6 wavevectors that were calculated. The lowest calculated mode is 116i cm⁻¹ at q = (0, 0, 1/2). It has 60% of its kinetic energy on O and 35% on Cu, and moves the atoms mostly along a. O moves furthest. So in r²SCAN the crystal would distort at 0 K, but that functional can invent such a mode in a magnetic metal. In our test it gave a stable ferromagnet (hcp Co) a mode of about 250i cm⁻¹ in two codes, where PBEsol has a real one at 266 cm⁻¹.", "The remaining notes are on the crystal's structure and ground state.", "The magnetic order is undecided, since the lowest states are too close to rank with confidence."]}, "run_times": {"this_property": ["Our DFT code, r²SCAN single point, 146 runs (spin-polarised): from 30 s (20 atoms, 128 k-points) to 9.5 min (40 atoms, 64 k-points) on 16 vCPUs, summing to 6.1 h.", "phonopy, phonon spectrum and thermal properties from given force constants (20 atoms): 3 s on 4 vCPUs (AMD EPYC).", "phonopy, phonon density of states from given force constants (20 atoms): 2 s on 4 vCPUs (AMD EPYC).", "Together these used 97 vCPU-hours."]}}